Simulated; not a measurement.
{"series": "interstitial O beside site 237 in a stack of HfO₂/SiO₂ on Si(001), and in stacks of the same bonding, by the high-κ layer's share of Zr", "what_changes": "the high-κ layer's share of Zr", "about": "These values are gathered from the members' own records, and the series may have further members that aren't given here. A pair of members is compared in the methods that have both. The methods disagree on it if two put it in opposite orders, each by more than any stated margin, and it's otherwise too close to tell if one is within that margin. Signs are counted likewise. A percentage is null where the mean size is within the margin. Agreement between methods doesn't show that they're right.", "quantities": [{"quantity": "the formation energy of charge 0, in eV, with atoms exchanged with their elements", "methods_and_checks": ["Plane-wave PAW DFT, with waves that fade out about a cutoff of 510 eV and end at 561, the one k-point (¼, ¼, ¼) and 0.01 eV of Gaussian smearing. The meta-GGA r²SCAN and the screened hybrid HSE06 each relaxed all the atoms, at a fixed lattice. Each cell is a periodic stack of 200 to 350 atoms or so, and a charge's images are corrected for in a model of layered dielectrics. Each charge has the lowest form that a search found near that site with the charge kept at the defect. Where a level lies outside the stack's gap, one of its charges is only metastable, and may lie several eV over a form that gives its carrier to the bands. A layer's band edges are calculated apart, in the same functional on a k-mesh, and lined up by the potential at its inner atoms. They are the bulk material's, and lack a thin layer's confinement, though a monolayer's are those of the lone sheet. A crystal's have r²SCAN's shift from spin–orbit coupling, which nothing else has, and a glass's lie in the tails of its bands. Against 10 measured levels of dangling bonds at Si and SiC under SiO₂, HSE06 was 0.58 eV off on average (28% of the gap). That failed our check, as it did no better between like cases than predicting no change. On Si its +1/0 levels were on average 0.31 eV too low (28%), and its 0/−1 levels 0.13 eV too high (12%). On SiC those of a C adatom over a second-layer C, which may not be the measured centre, were 2.01 eV too high (62%). Against 46 measured levels of main-group defects in bulk crystals, placed in the middle of such stacks' channels, HSE06 gave a value for 43, and was 0.13 eV off on average (7% of the gap). That missed our marks, but beat predicting no change between like cases. Against 24 measured levels of transition metals placed likewise, HSE06 was 0.18 eV off on average (13% of the gap). That passed our check. Against 9 measured levels in insulators, which are less surely assigned, HSE06 gave a value for 7, and was 0.54 eV off on average (8% of the insulator's calculated gap), mostly too low. That missed our marks, but beat predicting no change between like cases. Against 36 measured valence offsets at insulators, HSE06 was 0.73 eV off on average (36% of their size), mostly too low. That missed our marks, but beat predicting no change between like cases. HSE06's isotropic hyperfine couplings were a median of 22% from 9 measured ones. That missed our marks, but beat predicting no change between like cases."], "members": [{"member": "0%: interstitial O, 0.8 Å into the Si from interface 1, the upper (001) face of Si under SiO₂ (started beside O237), from the valence edge of Si", "note": "A cell of twice the area moves HSE06's energy of charge 0 by +0.17 eV and −1 by -0.24 eV, so the values aren't converged to better than that. In a cell of twice the area, charge −1 relaxed to other bonds, which is part of its change there.", "HSE06": -3.76, "HISS": -4.07, "r²SCAN": -3.94}, {"member": "48%: interstitial O, 0.7 Å into the amorphous SiO₂ from interface 1, the upper (001) face of Si under SiO₂ (started beside O237), from the valence edge of Si", "note": "In HSE06's charge +1, 0 and −1 the defect's rebonding has left Si84 short of a bond, about 5 Å away and 1.7 Å into the Si from interface 1, the upper (001) face of Si under SiO₂. In charge −1 an unpaired electron is centred there. In HSE06's charge +1 and 0 the defect's rebonding has left Si86 short of a bond, about 5 Å away and 1.9 Å into the Si from interface 1, the upper (001) face of Si under SiO₂. In charge +1 an unpaired electron is centred there. A carrier on such an atom counts as staying at the defect, but the place given and the model of the images don't follow it there. A cell of twice the area moves HSE06's energy of charge +1 by +0.26 eV, 0 by +0.36 eV and −1 by +0.16 eV, so the values aren't converged to better than that.", "HSE06": -1.18, "HISS": -1.16, "r²SCAN": -1.63}, {"member": "100%: interstitial O, 0.7 Å into the amorphous SiO₂ from interface 1, the upper (001) face of Si under SiO₂ (started beside O237), from the valence edge of Si", "note": "In HSE06's charge +1, 0 and −1 the defect's rebonding has left Si84 short of a bond, about 5 Å away and 1.7 Å into the Si from interface 1, the upper (001) face of Si under SiO₂. In charge −1 an unpaired electron is centred there. In HSE06's charge +1 and 0 the defect's rebonding has left Si86 short of a bond, about 5 Å away and 1.9 Å into the Si from interface 1, the upper (001) face of Si under SiO₂. In charge +1 an unpaired electron is centred there. A carrier on such an atom counts as staying at the defect, but the place given and the model of the images don't follow it there. A cell of twice the area moves HSE06's energy of charge +1 by +0.26 eV, 0 by +0.36 eV and −1 by +0.16 eV, so the values aren't converged to better than that.", "HSE06": -1.2, "HISS": -1.18, "r²SCAN": -1.65}], "agreement": {"margin": 0.05, "all methods": {"on_each_member's_sign": {"agree": 3, "disagree": 0}, "on_each_pair's_order": {"agree": 2, "disagree": 0, "too_close_to_tell": 1}}, "HISS against HSE06": {"on_each_member's_sign": {"agree": 3, "disagree": 0}, "on_each_pair's_order": {"agree": 2, "disagree": 0, "too_close_to_tell": 1}, "mean_difference": -0.09, "mean_absolute_difference_as_percent_of_the_mean_size": 5.7, "mean_absolute_difference_in_changes_between_members_as_percent_of_their_mean_size": 12.8}, "r²SCAN against HSE06": {"on_each_member's_sign": {"agree": 3, "disagree": 0}, "on_each_pair's_order": {"agree": 2, "disagree": 0, "too_close_to_tell": 1}, "mean_difference": -0.36, "mean_absolute_difference_as_percent_of_the_mean_size": 17.6, "mean_absolute_difference_in_changes_between_members_as_percent_of_their_mean_size": 10.5}}}, {"quantity": "the formation energy of charge −2, in eV, with atoms exchanged with their elements and the Fermi level at the valence edge that each member names", "methods_and_checks": ["Plane-wave PAW DFT, with waves that fade out about a cutoff of 510 eV and end at 561, the one k-point (¼, ¼, ¼) and 0.01 eV of Gaussian smearing. The meta-GGA r²SCAN and the screened hybrid HSE06 each relaxed all the atoms, at a fixed lattice. Each cell is a periodic stack of 200 to 350 atoms or so, and a charge's images are corrected for in a model of layered dielectrics. Each charge has the lowest form that a search found near that site with the charge kept at the defect. Where a level lies outside the stack's gap, one of its charges is only metastable, and may lie several eV over a form that gives its carrier to the bands. A layer's band edges are calculated apart, in the same functional on a k-mesh, and lined up by the potential at its inner atoms. They are the bulk material's, and lack a thin layer's confinement, though a monolayer's are those of the lone sheet. A crystal's have r²SCAN's shift from spin–orbit coupling, which nothing else has, and a glass's lie in the tails of its bands. Against 10 measured levels of dangling bonds at Si and SiC under SiO₂, HSE06 was 0.58 eV off on average (28% of the gap). That failed our check, as it did no better between like cases than predicting no change. On Si its +1/0 levels were on average 0.31 eV too low (28%), and its 0/−1 levels 0.13 eV too high (12%). On SiC those of a C adatom over a second-layer C, which may not be the measured centre, were 2.01 eV too high (62%). Against 46 measured levels of main-group defects in bulk crystals, placed in the middle of such stacks' channels, HSE06 gave a value for 43, and was 0.13 eV off on average (7% of the gap). That missed our marks, but beat predicting no change between like cases. Against 24 measured levels of transition metals placed likewise, HSE06 was 0.18 eV off on average (13% of the gap). That passed our check. Against 9 measured levels in insulators, which are less surely assigned, HSE06 gave a value for 7, and was 0.54 eV off on average (8% of the insulator's calculated gap), mostly too low. That missed our marks, but beat predicting no change between like cases. Against 36 measured valence offsets at insulators, HSE06 was 0.73 eV off on average (36% of their size), mostly too low. That missed our marks, but beat predicting no change between like cases. HSE06's isotropic hyperfine couplings were a median of 22% from 9 measured ones. That missed our marks, but beat predicting no change between like cases."], "members": [{"member": "0%: interstitial O, 0.8 Å into the amorphous HfO₂ from interface 2, the first interface of SiO₂ with HfO₂ (started beside O237), from the valence edge of Si", "note": "A cell of twice the area moves HSE06's energy of charge 0 by +0.17 eV and −1 by -0.24 eV, so the values aren't converged to better than that. In a cell of twice the area, charge −1 relaxed to other bonds, which is part of its change there.", "HISS": -1.34}, {"member": "48%: interstitial O, 0.8 Å into the amorphous Hf₀.₅Zr₀.₅O₂ from interface 2, the first interface of SiO₂ with Hf₀.₅Zr₀.₅O₂ (started beside O237), from the valence edge of Si", "note": "In HSE06's charge +1, 0 and −1 the defect's rebonding has left Si84 short of a bond, about 5 Å away and 1.7 Å into the Si from interface 1, the upper (001) face of Si under SiO₂. In charge −1 an unpaired electron is centred there. In HSE06's charge +1 and 0 the defect's rebonding has left Si86 short of a bond, about 5 Å away and 1.9 Å into the Si from interface 1, the upper (001) face of Si under SiO₂. In charge +1 an unpaired electron is centred there. A carrier on such an atom counts as staying at the defect, but the place given and the model of the images don't follow it there. A cell of twice the area moves HSE06's energy of charge +1 by +0.26 eV, 0 by +0.36 eV and −1 by +0.16 eV, so the values aren't converged to better than that."}, {"member": "100%: interstitial O, 0.8 Å into the amorphous ZrO₂ from interface 2, the first interface of SiO₂ with ZrO₂ (started beside O237), from the valence edge of Si", "note": "In HSE06's charge +1, 0 and −1 the defect's rebonding has left Si84 short of a bond, about 5 Å away and 1.7 Å into the Si from interface 1, the upper (001) face of Si under SiO₂. In charge −1 an unpaired electron is centred there. In HSE06's charge +1 and 0 the defect's rebonding has left Si86 short of a bond, about 5 Å away and 1.9 Å into the Si from interface 1, the upper (001) face of Si under SiO₂. In charge +1 an unpaired electron is centred there. A carrier on such an atom counts as staying at the defect, but the place given and the model of the images don't follow it there. A cell of twice the area moves HSE06's energy of charge +1 by +0.26 eV, 0 by +0.36 eV and −1 by +0.16 eV, so the values aren't converged to better than that.", "HSE06": -1.53, "HISS": -1.35}]}, {"quantity": "the formation energy of charge −1, in eV, with atoms exchanged with their elements and the Fermi level at the valence edge that each member names", "methods_and_checks": ["Plane-wave PAW DFT, with waves that fade out about a cutoff of 510 eV and end at 561, the one k-point (¼, ¼, ¼) and 0.01 eV of Gaussian smearing. The meta-GGA r²SCAN and the screened hybrid HSE06 each relaxed all the atoms, at a fixed lattice. Each cell is a periodic stack of 200 to 350 atoms or so, and a charge's images are corrected for in a model of layered dielectrics. Each charge has the lowest form that a search found near that site with the charge kept at the defect. Where a level lies outside the stack's gap, one of its charges is only metastable, and may lie several eV over a form that gives its carrier to the bands. A layer's band edges are calculated apart, in the same functional on a k-mesh, and lined up by the potential at its inner atoms. They are the bulk material's, and lack a thin layer's confinement, though a monolayer's are those of the lone sheet. A crystal's have r²SCAN's shift from spin–orbit coupling, which nothing else has, and a glass's lie in the tails of its bands. Against 10 measured levels of dangling bonds at Si and SiC under SiO₂, HSE06 was 0.58 eV off on average (28% of the gap). That failed our check, as it did no better between like cases than predicting no change. On Si its +1/0 levels were on average 0.31 eV too low (28%), and its 0/−1 levels 0.13 eV too high (12%). On SiC those of a C adatom over a second-layer C, which may not be the measured centre, were 2.01 eV too high (62%). Against 46 measured levels of main-group defects in bulk crystals, placed in the middle of such stacks' channels, HSE06 gave a value for 43, and was 0.13 eV off on average (7% of the gap). That missed our marks, but beat predicting no change between like cases. Against 24 measured levels of transition metals placed likewise, HSE06 was 0.18 eV off on average (13% of the gap). That passed our check. Against 9 measured levels in insulators, which are less surely assigned, HSE06 gave a value for 7, and was 0.54 eV off on average (8% of the insulator's calculated gap), mostly too low. That missed our marks, but beat predicting no change between like cases. Against 36 measured valence offsets at insulators, HSE06 was 0.73 eV off on average (36% of their size), mostly too low. That missed our marks, but beat predicting no change between like cases. HSE06's isotropic hyperfine couplings were a median of 22% from 9 measured ones. That missed our marks, but beat predicting no change between like cases."], "members": [{"member": "0%: interstitial O, 2.5 Å into the amorphous SiO₂ from interface 1, the upper (001) face of Si under SiO₂ (started beside O237), from the valence edge of Si", "note": "A cell of twice the area moves HSE06's energy of charge 0 by +0.17 eV and −1 by -0.24 eV, so the values aren't converged to better than that. In a cell of twice the area, charge −1 relaxed to other bonds, which is part of its change there."}, {"member": "48%: interstitial O, 0.7 Å into the amorphous SiO₂ from interface 1, the upper (001) face of Si under SiO₂ (started beside O237), from the valence edge of Si", "note": "In HSE06's charge +1, 0 and −1 the defect's rebonding has left Si84 short of a bond, about 5 Å away and 1.7 Å into the Si from interface 1, the upper (001) face of Si under SiO₂. In charge −1 an unpaired electron is centred there. In HSE06's charge +1 and 0 the defect's rebonding has left Si86 short of a bond, about 5 Å away and 1.9 Å into the Si from interface 1, the upper (001) face of Si under SiO₂. In charge +1 an unpaired electron is centred there. A carrier on such an atom counts as staying at the defect, but the place given and the model of the images don't follow it there. A cell of twice the area moves HSE06's energy of charge +1 by +0.26 eV, 0 by +0.36 eV and −1 by +0.16 eV, so the values aren't converged to better than that.", "HSE06": -0.43, "HISS": -0.27}, {"member": "100%: interstitial O, 0.7 Å into the amorphous SiO₂ from interface 1, the upper (001) face of Si under SiO₂ (started beside O237), from the valence edge of Si", "note": "In HSE06's charge +1, 0 and −1 the defect's rebonding has left Si84 short of a bond, about 5 Å away and 1.7 Å into the Si from interface 1, the upper (001) face of Si under SiO₂. In charge −1 an unpaired electron is centred there. In HSE06's charge +1 and 0 the defect's rebonding has left Si86 short of a bond, about 5 Å away and 1.9 Å into the Si from interface 1, the upper (001) face of Si under SiO₂. In charge +1 an unpaired electron is centred there. A carrier on such an atom counts as staying at the defect, but the place given and the model of the images don't follow it there. A cell of twice the area moves HSE06's energy of charge +1 by +0.26 eV, 0 by +0.36 eV and −1 by +0.16 eV, so the values aren't converged to better than that.", "HSE06": -0.45}]}, {"quantity": "the level 0/−1, in eV over the valence edge that each member names", "methods_and_checks": ["Plane-wave PAW DFT, with waves that fade out about a cutoff of 510 eV and end at 561, the one k-point (¼, ¼, ¼) and 0.01 eV of Gaussian smearing. The meta-GGA r²SCAN and the screened hybrid HSE06 each relaxed all the atoms, at a fixed lattice. Each cell is a periodic stack of 200 to 350 atoms or so, and a charge's images are corrected for in a model of layered dielectrics. Each charge has the lowest form that a search found near that site with the charge kept at the defect. Where a level lies outside the stack's gap, one of its charges is only metastable, and may lie several eV over a form that gives its carrier to the bands. A layer's band edges are calculated apart, in the same functional on a k-mesh, and lined up by the potential at its inner atoms. They are the bulk material's, and lack a thin layer's confinement, though a monolayer's are those of the lone sheet. A crystal's have r²SCAN's shift from spin–orbit coupling, which nothing else has, and a glass's lie in the tails of its bands. Against 10 measured levels of dangling bonds at Si and SiC under SiO₂, HSE06 was 0.58 eV off on average (28% of the gap). That failed our check, as it did no better between like cases than predicting no change. On Si its +1/0 levels were on average 0.31 eV too low (28%), and its 0/−1 levels 0.13 eV too high (12%). On SiC those of a C adatom over a second-layer C, which may not be the measured centre, were 2.01 eV too high (62%). Against 46 measured levels of main-group defects in bulk crystals, placed in the middle of such stacks' channels, HSE06 gave a value for 43, and was 0.13 eV off on average (7% of the gap). That missed our marks, but beat predicting no change between like cases. Against 24 measured levels of transition metals placed likewise, HSE06 was 0.18 eV off on average (13% of the gap). That passed our check. Against 9 measured levels in insulators, which are less surely assigned, HSE06 gave a value for 7, and was 0.54 eV off on average (8% of the insulator's calculated gap), mostly too low. That missed our marks, but beat predicting no change between like cases. Against 36 measured valence offsets at insulators, HSE06 was 0.73 eV off on average (36% of their size), mostly too low. That missed our marks, but beat predicting no change between like cases. HSE06's isotropic hyperfine couplings were a median of 22% from 9 measured ones. That missed our marks, but beat predicting no change between like cases."], "members": [{"member": "0%: interstitial O, in charge 0, 0.8 Å into the Si from interface 1, the upper (001) face of Si under SiO₂; in charge −1, 2.5 Å into the amorphous SiO₂ from interface 1, the upper (001) face of Si under SiO₂ (started beside O237), from the valence edge of Si", "note": "In HSE06 these two charges are never the lowest together. A cell of twice the area moves HSE06's energy of charge 0 by +0.17 eV and −1 by -0.24 eV, so the values aren't converged to better than that. In a cell of twice the area, charge −1 relaxed to other bonds, which is part of its change there."}, {"member": "48%: interstitial O, in charge 0, 0.7 Å into the amorphous SiO₂ from interface 1, the upper (001) face of Si under SiO₂; in charge −1, 0.7 Å into the amorphous SiO₂ from interface 1, the upper (001) face of Si under SiO₂ (started beside O237), from the valence edge of Si", "note": "In HSE06 these two charges are never the lowest together. In HSE06's charge +1, 0 and −1 the defect's rebonding has left Si84 short of a bond, about 5 Å away and 1.7 Å into the Si from interface 1, the upper (001) face of Si under SiO₂. In charge −1 an unpaired electron is centred there. In HSE06's charge +1 and 0 the defect's rebonding has left Si86 short of a bond, about 5 Å away and 1.9 Å into the Si from interface 1, the upper (001) face of Si under SiO₂. In charge +1 an unpaired electron is centred there. A carrier on such an atom counts as staying at the defect, but the place given and the model of the images don't follow it there. A cell of twice the area moves HSE06's energy of charge +1 by +0.26 eV, 0 by +0.36 eV and −1 by +0.16 eV, so the values aren't converged to better than that.", "HSE06": 0.75, "HISS": 0.89, "TASK": 0.64, "r²SCAN": 0.59}, {"member": "100%: interstitial O, in charge 0, 0.7 Å into the amorphous SiO₂ from interface 1, the upper (001) face of Si under SiO₂; in charge −1, 0.7 Å into the amorphous SiO₂ from interface 1, the upper (001) face of Si under SiO₂ (started beside O237), from the valence edge of Si", "note": "In HSE06 these two charges are never the lowest together. In HSE06's charge +1, 0 and −1 the defect's rebonding has left Si84 short of a bond, about 5 Å away and 1.7 Å into the Si from interface 1, the upper (001) face of Si under SiO₂. In charge −1 an unpaired electron is centred there. In HSE06's charge +1 and 0 the defect's rebonding has left Si86 short of a bond, about 5 Å away and 1.9 Å into the Si from interface 1, the upper (001) face of Si under SiO₂. In charge +1 an unpaired electron is centred there. A carrier on such an atom counts as staying at the defect, but the place given and the model of the images don't follow it there. A cell of twice the area moves HSE06's energy of charge +1 by +0.26 eV, 0 by +0.36 eV and −1 by +0.16 eV, so the values aren't converged to better than that.", "HSE06": 0.75, "HISS": 0.9, "TASK": 0.64, "r²SCAN": 0.59}]}, {"quantity": "the level −1/−2, in eV over the valence edge that each member names", "methods_and_checks": ["Plane-wave PAW DFT, with waves that fade out about a cutoff of 510 eV and end at 561, the one k-point (¼, ¼, ¼) and 0.01 eV of Gaussian smearing. The meta-GGA r²SCAN and the screened hybrid HSE06 each relaxed all the atoms, at a fixed lattice. Each cell is a periodic stack of 200 to 350 atoms or so, and a charge's images are corrected for in a model of layered dielectrics. Each charge has the lowest form that a search found near that site with the charge kept at the defect. Where a level lies outside the stack's gap, one of its charges is only metastable, and may lie several eV over a form that gives its carrier to the bands. A layer's band edges are calculated apart, in the same functional on a k-mesh, and lined up by the potential at its inner atoms. They are the bulk material's, and lack a thin layer's confinement, though a monolayer's are those of the lone sheet. A crystal's have r²SCAN's shift from spin–orbit coupling, which nothing else has, and a glass's lie in the tails of its bands. Against 10 measured levels of dangling bonds at Si and SiC under SiO₂, HSE06 was 0.58 eV off on average (28% of the gap). That failed our check, as it did no better between like cases than predicting no change. On Si its +1/0 levels were on average 0.31 eV too low (28%), and its 0/−1 levels 0.13 eV too high (12%). On SiC those of a C adatom over a second-layer C, which may not be the measured centre, were 2.01 eV too high (62%). Against 46 measured levels of main-group defects in bulk crystals, placed in the middle of such stacks' channels, HSE06 gave a value for 43, and was 0.13 eV off on average (7% of the gap). That missed our marks, but beat predicting no change between like cases. Against 24 measured levels of transition metals placed likewise, HSE06 was 0.18 eV off on average (13% of the gap). That passed our check. Against 9 measured levels in insulators, which are less surely assigned, HSE06 gave a value for 7, and was 0.54 eV off on average (8% of the insulator's calculated gap), mostly too low. That missed our marks, but beat predicting no change between like cases. Against 36 measured valence offsets at insulators, HSE06 was 0.73 eV off on average (36% of their size), mostly too low. That missed our marks, but beat predicting no change between like cases. HSE06's isotropic hyperfine couplings were a median of 22% from 9 measured ones. That missed our marks, but beat predicting no change between like cases."], "members": [{"member": "0%: interstitial O, in charge −1, 2.5 Å into the amorphous SiO₂ from interface 1, the upper (001) face of Si under SiO₂; in charge −2, 0.8 Å into the amorphous HfO₂ from interface 2, the first interface of SiO₂ with HfO₂ (started beside O237), from the valence edge of Si", "note": "In HSE06 these two charges are never the lowest together. A cell of twice the area moves HSE06's energy of charge 0 by +0.17 eV and −1 by -0.24 eV, so the values aren't converged to better than that. In a cell of twice the area, charge −1 relaxed to other bonds, which is part of its change there."}, {"member": "48%: interstitial O, in charge −1, 0.7 Å into the amorphous SiO₂ from interface 1, the upper (001) face of Si under SiO₂; in charge −2, 0.8 Å into the amorphous Hf₀.₅Zr₀.₅O₂ from interface 2, the first interface of SiO₂ with Hf₀.₅Zr₀.₅O₂ (started beside O237), from the valence edge of Si", "note": "In HSE06 these two charges are never the lowest together. In HSE06's charge +1, 0 and −1 the defect's rebonding has left Si84 short of a bond, about 5 Å away and 1.7 Å into the Si from interface 1, the upper (001) face of Si under SiO₂. In charge −1 an unpaired electron is centred there. In HSE06's charge +1 and 0 the defect's rebonding has left Si86 short of a bond, about 5 Å away and 1.9 Å into the Si from interface 1, the upper (001) face of Si under SiO₂. In charge +1 an unpaired electron is centred there. A carrier on such an atom counts as staying at the defect, but the place given and the model of the images don't follow it there. A cell of twice the area moves HSE06's energy of charge +1 by +0.26 eV, 0 by +0.36 eV and −1 by +0.16 eV, so the values aren't converged to better than that."}, {"member": "100%: interstitial O, in charge −1, 0.7 Å into the amorphous SiO₂ from interface 1, the upper (001) face of Si under SiO₂; in charge −2, 0.8 Å into the amorphous ZrO₂ from interface 2, the first interface of SiO₂ with ZrO₂ (started beside O237), from the valence edge of Si", "note": "In HSE06 these two charges are never the lowest together. In HSE06's charge +1, 0 and −1 the defect's rebonding has left Si84 short of a bond, about 5 Å away and 1.7 Å into the Si from interface 1, the upper (001) face of Si under SiO₂. In charge −1 an unpaired electron is centred there. In HSE06's charge +1 and 0 the defect's rebonding has left Si86 short of a bond, about 5 Å away and 1.9 Å into the Si from interface 1, the upper (001) face of Si under SiO₂. In charge +1 an unpaired electron is centred there. A carrier on such an atom counts as staying at the defect, but the place given and the model of the images don't follow it there. A cell of twice the area moves HSE06's energy of charge +1 by +0.26 eV, 0 by +0.36 eV and −1 by +0.16 eV, so the values aren't converged to better than that.", "HISS": -1.07, "TASK": -1.32, "r²SCAN": -1.28}]}, {"quantity": "the formation energy of charge +1, in eV, with atoms exchanged with their elements and the Fermi level at the valence edge that each member names", "methods_and_checks": ["Plane-wave PAW DFT, with waves that fade out about a cutoff of 510 eV and end at 561, the one k-point (¼, ¼, ¼) and 0.01 eV of Gaussian smearing. The meta-GGA r²SCAN and the screened hybrid HSE06 each relaxed all the atoms, at a fixed lattice. Each cell is a periodic stack of 200 to 350 atoms or so, and a charge's images are corrected for in a model of layered dielectrics. Each charge has the lowest form that a search found near that site with the charge kept at the defect. Where a level lies outside the stack's gap, one of its charges is only metastable, and may lie several eV over a form that gives its carrier to the bands. A layer's band edges are calculated apart, in the same functional on a k-mesh, and lined up by the potential at its inner atoms. They are the bulk material's, and lack a thin layer's confinement, though a monolayer's are those of the lone sheet. A crystal's have r²SCAN's shift from spin–orbit coupling, which nothing else has, and a glass's lie in the tails of its bands. Against 10 measured levels of dangling bonds at Si and SiC under SiO₂, HSE06 was 0.58 eV off on average (28% of the gap). That failed our check, as it did no better between like cases than predicting no change. On Si its +1/0 levels were on average 0.31 eV too low (28%), and its 0/−1 levels 0.13 eV too high (12%). On SiC those of a C adatom over a second-layer C, which may not be the measured centre, were 2.01 eV too high (62%). Against 46 measured levels of main-group defects in bulk crystals, placed in the middle of such stacks' channels, HSE06 gave a value for 43, and was 0.13 eV off on average (7% of the gap). That missed our marks, but beat predicting no change between like cases. Against 24 measured levels of transition metals placed likewise, HSE06 was 0.18 eV off on average (13% of the gap). That passed our check. Against 9 measured levels in insulators, which are less surely assigned, HSE06 gave a value for 7, and was 0.54 eV off on average (8% of the insulator's calculated gap), mostly too low. That missed our marks, but beat predicting no change between like cases. Against 36 measured valence offsets at insulators, HSE06 was 0.73 eV off on average (36% of their size), mostly too low. That missed our marks, but beat predicting no change between like cases. HSE06's isotropic hyperfine couplings were a median of 22% from 9 measured ones. That missed our marks, but beat predicting no change between like cases."], "members": [{"member": "48%: interstitial O, 0.7 Å into the amorphous SiO₂ from interface 1, the upper (001) face of Si under SiO₂ (started beside O237), from the valence edge of Si", "note": "In HSE06's charge +1, 0 and −1 the defect's rebonding has left Si84 short of a bond, about 5 Å away and 1.7 Å into the Si from interface 1, the upper (001) face of Si under SiO₂. In charge −1 an unpaired electron is centred there. In HSE06's charge +1 and 0 the defect's rebonding has left Si86 short of a bond, about 5 Å away and 1.9 Å into the Si from interface 1, the upper (001) face of Si under SiO₂. In charge +1 an unpaired electron is centred there. A carrier on such an atom counts as staying at the defect, but the place given and the model of the images don't follow it there. A cell of twice the area moves HSE06's energy of charge +1 by +0.26 eV, 0 by +0.36 eV and −1 by +0.16 eV, so the values aren't converged to better than that.", "HSE06": -1.23, "HISS": -1.42}, {"member": "100%: interstitial O, 0.7 Å into the amorphous SiO₂ from interface 1, the upper (001) face of Si under SiO₂ (started beside O237), from the valence edge of Si", "note": "In HSE06's charge +1, 0 and −1 the defect's rebonding has left Si84 short of a bond, about 5 Å away and 1.7 Å into the Si from interface 1, the upper (001) face of Si under SiO₂. In charge −1 an unpaired electron is centred there. In HSE06's charge +1 and 0 the defect's rebonding has left Si86 short of a bond, about 5 Å away and 1.9 Å into the Si from interface 1, the upper (001) face of Si under SiO₂. In charge +1 an unpaired electron is centred there. A carrier on such an atom counts as staying at the defect, but the place given and the model of the images don't follow it there. A cell of twice the area moves HSE06's energy of charge +1 by +0.26 eV, 0 by +0.36 eV and −1 by +0.16 eV, so the values aren't converged to better than that.", "HSE06": -1.25, "HISS": -1.44}], "agreement": {"margin": 0.05, "HISS against HSE06": {"on_each_member's_sign": {"agree": 2, "disagree": 0}, "on_each_pair's_order": {"agree": 0, "disagree": 0, "too_close_to_tell": 1}, "mean_difference": -0.19, "mean_absolute_difference_as_percent_of_the_mean_size": 15.3, "mean_absolute_difference_in_changes_between_members_as_percent_of_their_mean_size": null}}}, {"quantity": "the level +1/0, in eV over the valence edge that each member names", "methods_and_checks": ["Plane-wave PAW DFT, with waves that fade out about a cutoff of 510 eV and end at 561, the one k-point (¼, ¼, ¼) and 0.01 eV of Gaussian smearing. The meta-GGA r²SCAN and the screened hybrid HSE06 each relaxed all the atoms, at a fixed lattice. Each cell is a periodic stack of 200 to 350 atoms or so, and a charge's images are corrected for in a model of layered dielectrics. Each charge has the lowest form that a search found near that site with the charge kept at the defect. Where a level lies outside the stack's gap, one of its charges is only metastable, and may lie several eV over a form that gives its carrier to the bands. A layer's band edges are calculated apart, in the same functional on a k-mesh, and lined up by the potential at its inner atoms. They are the bulk material's, and lack a thin layer's confinement, though a monolayer's are those of the lone sheet. A crystal's have r²SCAN's shift from spin–orbit coupling, which nothing else has, and a glass's lie in the tails of its bands. Against 10 measured levels of dangling bonds at Si and SiC under SiO₂, HSE06 was 0.58 eV off on average (28% of the gap). That failed our check, as it did no better between like cases than predicting no change. On Si its +1/0 levels were on average 0.31 eV too low (28%), and its 0/−1 levels 0.13 eV too high (12%). On SiC those of a C adatom over a second-layer C, which may not be the measured centre, were 2.01 eV too high (62%). Against 46 measured levels of main-group defects in bulk crystals, placed in the middle of such stacks' channels, HSE06 gave a value for 43, and was 0.13 eV off on average (7% of the gap). That missed our marks, but beat predicting no change between like cases. Against 24 measured levels of transition metals placed likewise, HSE06 was 0.18 eV off on average (13% of the gap). That passed our check. Against 9 measured levels in insulators, which are less surely assigned, HSE06 gave a value for 7, and was 0.54 eV off on average (8% of the insulator's calculated gap), mostly too low. That missed our marks, but beat predicting no change between like cases. Against 36 measured valence offsets at insulators, HSE06 was 0.73 eV off on average (36% of their size), mostly too low. That missed our marks, but beat predicting no change between like cases. HSE06's isotropic hyperfine couplings were a median of 22% from 9 measured ones. That missed our marks, but beat predicting no change between like cases."], "members": [{"member": "48%: interstitial O, in charge +1, 0.7 Å into the amorphous SiO₂ from interface 1, the upper (001) face of Si under SiO₂; in charge 0, 0.7 Å into the amorphous SiO₂ from interface 1, the upper (001) face of Si under SiO₂ (started beside O237), from the valence edge of Si", "note": "In HSE06 these two charges are never the lowest together. In HSE06's charge +1, 0 and −1 the defect's rebonding has left Si84 short of a bond, about 5 Å away and 1.7 Å into the Si from interface 1, the upper (001) face of Si under SiO₂. In charge −1 an unpaired electron is centred there. In HSE06's charge +1 and 0 the defect's rebonding has left Si86 short of a bond, about 5 Å away and 1.9 Å into the Si from interface 1, the upper (001) face of Si under SiO₂. In charge +1 an unpaired electron is centred there. A carrier on such an atom counts as staying at the defect, but the place given and the model of the images don't follow it there. A cell of twice the area moves HSE06's energy of charge +1 by +0.26 eV, 0 by +0.36 eV and −1 by +0.16 eV, so the values aren't converged to better than that.", "HSE06": 0.05, "HISS": 0.25, "TASK": -0.16}, {"member": "100%: interstitial O, in charge +1, 0.7 Å into the amorphous SiO₂ from interface 1, the upper (001) face of Si under SiO₂; in charge 0, 0.7 Å into the amorphous SiO₂ from interface 1, the upper (001) face of Si under SiO₂ (started beside O237), from the valence edge of Si", "note": "In HSE06 these two charges are never the lowest together. In HSE06's charge +1, 0 and −1 the defect's rebonding has left Si84 short of a bond, about 5 Å away and 1.7 Å into the Si from interface 1, the upper (001) face of Si under SiO₂. In charge −1 an unpaired electron is centred there. In HSE06's charge +1 and 0 the defect's rebonding has left Si86 short of a bond, about 5 Å away and 1.9 Å into the Si from interface 1, the upper (001) face of Si under SiO₂. In charge +1 an unpaired electron is centred there. A carrier on such an atom counts as staying at the defect, but the place given and the model of the images don't follow it there. A cell of twice the area moves HSE06's energy of charge +1 by +0.26 eV, 0 by +0.36 eV and −1 by +0.16 eV, so the values aren't converged to better than that.", "HSE06": 0.05, "HISS": 0.26, "TASK": -0.15}], "agreement": {"margin": 0.05, "HISS against HSE06": {"on_each_member's_sign": {"agree": 0, "disagree": 0, "too_close_to_tell": 2}, "on_each_pair's_order": {"agree": 0, "disagree": 0, "too_close_to_tell": 1}, "mean_difference": 0.205, "mean_absolute_difference_as_percent_of_the_mean_size": null, "mean_absolute_difference_in_changes_between_members_as_percent_of_their_mean_size": null}, "TASK against HSE06": {"on_each_member's_sign": {"agree": 0, "disagree": 0, "too_close_to_tell": 2}, "on_each_pair's_order": {"agree": 0, "disagree": 0, "too_close_to_tell": 1}, "mean_difference": -0.205, "mean_absolute_difference_as_percent_of_the_mean_size": null, "mean_absolute_difference_in_changes_between_members_as_percent_of_their_mean_size": null}}}, {"quantity": "the level +1/−2, in eV over the valence edge that each member names", "methods_and_checks": ["Plane-wave PAW DFT, with waves that fade out about a cutoff of 510 eV and end at 561, the one k-point (¼, ¼, ¼) and 0.01 eV of Gaussian smearing. The meta-GGA r²SCAN and the screened hybrid HSE06 each relaxed all the atoms, at a fixed lattice. Each cell is a periodic stack of 200 to 350 atoms or so, and a charge's images are corrected for in a model of layered dielectrics. Each charge has the lowest form that a search found near that site with the charge kept at the defect. Where a level lies outside the stack's gap, one of its charges is only metastable, and may lie several eV over a form that gives its carrier to the bands. A layer's band edges are calculated apart, in the same functional on a k-mesh, and lined up by the potential at its inner atoms. They are the bulk material's, and lack a thin layer's confinement, though a monolayer's are those of the lone sheet. A crystal's have r²SCAN's shift from spin–orbit coupling, which nothing else has, and a glass's lie in the tails of its bands. Against 10 measured levels of dangling bonds at Si and SiC under SiO₂, HSE06 was 0.58 eV off on average (28% of the gap). That failed our check, as it did no better between like cases than predicting no change. On Si its +1/0 levels were on average 0.31 eV too low (28%), and its 0/−1 levels 0.13 eV too high (12%). On SiC those of a C adatom over a second-layer C, which may not be the measured centre, were 2.01 eV too high (62%). Against 46 measured levels of main-group defects in bulk crystals, placed in the middle of such stacks' channels, HSE06 gave a value for 43, and was 0.13 eV off on average (7% of the gap). That missed our marks, but beat predicting no change between like cases. Against 24 measured levels of transition metals placed likewise, HSE06 was 0.18 eV off on average (13% of the gap). That passed our check. Against 9 measured levels in insulators, which are less surely assigned, HSE06 gave a value for 7, and was 0.54 eV off on average (8% of the insulator's calculated gap), mostly too low. That missed our marks, but beat predicting no change between like cases. Against 36 measured valence offsets at insulators, HSE06 was 0.73 eV off on average (36% of their size), mostly too low. That missed our marks, but beat predicting no change between like cases. HSE06's isotropic hyperfine couplings were a median of 22% from 9 measured ones. That missed our marks, but beat predicting no change between like cases."], "members": [{"member": "48%: interstitial O, in charge +1, 0.7 Å into the amorphous SiO₂ from interface 1, the upper (001) face of Si under SiO₂; in charge −2, 0.8 Å into the amorphous Hf₀.₅Zr₀.₅O₂ from interface 2, the first interface of SiO₂ with Hf₀.₅Zr₀.₅O₂ (started beside O237), from the valence edge of Si", "note": "In HSE06's charge +1, 0 and −1 the defect's rebonding has left Si84 short of a bond, about 5 Å away and 1.7 Å into the Si from interface 1, the upper (001) face of Si under SiO₂. In charge −1 an unpaired electron is centred there. In HSE06's charge +1 and 0 the defect's rebonding has left Si86 short of a bond, about 5 Å away and 1.9 Å into the Si from interface 1, the upper (001) face of Si under SiO₂. In charge +1 an unpaired electron is centred there. A carrier on such an atom counts as staying at the defect, but the place given and the model of the images don't follow it there. A cell of twice the area moves HSE06's energy of charge +1 by +0.26 eV, 0 by +0.36 eV and −1 by +0.16 eV, so the values aren't converged to better than that.", "HSE06": -0.1, "HISS": 0.03}, {"member": "100%: interstitial O, in charge +1, 0.7 Å into the amorphous SiO₂ from interface 1, the upper (001) face of Si under SiO₂; in charge −2, 0.8 Å into the amorphous ZrO₂ from interface 2, the first interface of SiO₂ with ZrO₂ (started beside O237), from the valence edge of Si", "note": "In HSE06's charge +1, 0 and −1 the defect's rebonding has left Si84 short of a bond, about 5 Å away and 1.7 Å into the Si from interface 1, the upper (001) face of Si under SiO₂. In charge −1 an unpaired electron is centred there. In HSE06's charge +1 and 0 the defect's rebonding has left Si86 short of a bond, about 5 Å away and 1.9 Å into the Si from interface 1, the upper (001) face of Si under SiO₂. In charge +1 an unpaired electron is centred there. A carrier on such an atom counts as staying at the defect, but the place given and the model of the images don't follow it there. A cell of twice the area moves HSE06's energy of charge +1 by +0.26 eV, 0 by +0.36 eV and −1 by +0.16 eV, so the values aren't converged to better than that.", "HSE06": -0.09, "HISS": 0.03, "TASK": -0.28}]}]}